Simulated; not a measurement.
{"formula": "LaFe12O19", "space_group": "Cmcm", "property": "electric field gradients and quadrupole couplings", "method": {"name": "r²SCAN+U (U = 2.5 eV on Fe)", "program": "dft", "known_error": "These runs use the DFT code's usual PAW data, as the ground state did."}, "notes": ["The gradients are for atoms at rest. Vzz is the tensor's principal value of largest size. A coupling is the size of eQVzz/h, for the isotope's tabulated quadrupole moment Q (Stone, IAEA, INDC(NDS)-0833, 2021). A site's number counts its element's sites in the structure's order.", "The gradients are those of the magnetic state, whose order, uneven filling of the orbitals or slight distortion can give a site a gradient or an asymmetry that the structure's symmetry forbids. Where it makes a site's atoms differ, the largest is given. An NQR line leaves out the hyperfine field of that order, which would split it.", "The remaining notes are on the crystal's structure and ground state.", "r²SCAN+U can choose the wrong magnetic order, or give one to a crystal that really has none."], "caution": "Some of these results are doubtful; see the notes after them.", "structure": {"cell": {"a": 5.964, "b": 10.174, "c": 22.879}, "sites": [["La", "4c", 0, 0.359, 0.25], ["Fe", "4a", 0, 0, 0], ["Fe", "4c", 0, 0.0035, 0.25], ["Fe", "8f", 0, 0.1715, 0.1097], ["Fe", "8f", 0, 0.3284, 0.6897], ["Fe", "8f", 0, 0.3338, 0.527], ["Fe", "16h", 0.2485, 0.419, 0.1087], ["O", "4c", 0, 0.8198, 0.25], ["O", "8f", 0, 0.0027, 0.1546], ["O", "8f", 0, 0.154, 0.5553], ["O", "8f", 0, 0.3364, 0.0582], ["O", "8f", 0, 0.4975, 0.1531], ["O", "8g", 0.2159, 0.5802, 0.25], ["O", "16h", 0.2298, 0.0804, 0.0541], ["O", "16h", 0.2357, 0.258, 0.1563]], "relaxed_in": "r²SCAN+U (U = 2.5 eV on Fe)", "starting_structure": "a calculated one from the Materials Project"}, "values": {"sites": {"La": {"Vzz_1e21_V_per_m2": -9.9, "asymmetry": 0.75, "Vzz_axis": "along c", "isotope": "139La", "quadrupole_coupling_size_MHz": 49.3, "highest_NQR_line_MHz": 9.93}, "Fe1": {"Vzz_1e21_V_per_m2": -1.04, "asymmetry": 0.5}, "Fe2": {"Vzz_1e21_V_per_m2": 9.55, "asymmetry": 0.58}, "Fe3": {"Vzz_1e21_V_per_m2": -0.85, "asymmetry": 0.54}, "Fe4": {"Vzz_1e21_V_per_m2": 4.24, "asymmetry": 0.26}, "Fe5": {"Vzz_1e21_V_per_m2": -10.5, "asymmetry": 0.21}, "Fe6": {"Vzz_1e21_V_per_m2": 1.53, "asymmetry": 0.19}, "O1": {"Vzz_1e21_V_per_m2": 4.59, "asymmetry": 0.17, "isotope": "17O", "quadrupole_coupling_size_MHz": 2.84, "highest_NQR_line_MHz": 0.847}, "O2": {"Vzz_1e21_V_per_m2": 1.52, "asymmetry": 0.16, "isotope": "17O", "quadrupole_coupling_size_MHz": 0.941, "highest_NQR_line_MHz": 0.281}, "O3": {"Vzz_1e21_V_per_m2": 2.02, "asymmetry": 0.1, "isotope": "17O", "quadrupole_coupling_size_MHz": 1.25, "highest_NQR_line_MHz": 0.374}, "O4": {"Vzz_1e21_V_per_m2": 2.43, "asymmetry": 0.12, "isotope": "17O", "quadrupole_coupling_size_MHz": 1.5, "highest_NQR_line_MHz": 0.449}, "O5": {"Vzz_1e21_V_per_m2": -2.6, "asymmetry": 1.0, "isotope": "17O", "quadrupole_coupling_size_MHz": 1.61, "highest_NQR_line_MHz": 0.426}, "O6": {"Vzz_1e21_V_per_m2": 4.13, "asymmetry": 0.25, "isotope": "17O", "quadrupole_coupling_size_MHz": 2.56, "highest_NQR_line_MHz": 0.757}, "O7": {"Vzz_1e21_V_per_m2": 2.12, "asymmetry": 0.16, "isotope": "17O", "quadrupole_coupling_size_MHz": 1.31, "highest_NQR_line_MHz": 0.392}, "O8": {"Vzz_1e21_V_per_m2": 2.73, "asymmetry": 0.73, "isotope": "17O", "quadrupole_coupling_size_MHz": 1.69, "highest_NQR_line_MHz": 0.467}}}, "ground_state": {"method": "r²SCAN+U", "program": "dft", "energy_above_hull_meV_per_atom": 33, "magnetic_order": "ferrimagnetic"}, "notes_on_the_results": {"notes": ["At Fe1, Fe2, Fe3, Fe4, Fe5, Fe6, O1, O2, O3, O4, O5, O6, O7 and O8, a coarser mesh of k-points may change the gradient by up to a quarter, or by 0.04 × 10²¹ V/m² where it is small.", "Where the asymmetry is near 1, Vzz's sign and axis say little.", "The remaining notes are on the crystal's structure and ground state.", "The electrons with a U may settle in several states, and this is the lowest that a search found in this cell.", "The ground state's Fermi level lies about 0.1 eV above a gap of about 1.5 eV, with 2 electrons between them for every 64 atoms.", "The crystal comes out as a metal with its U, which suits insulators: a U favours moments, and an order of charges or orbitals that would open a gap can be missed."]}, "run_times": {"this_property": ["r²SCAN+U single point with electric field gradients (64 atoms, 168 k-points, spin-polarised): 8.9 min on 16 vCPUs (Intel Xeon).", "r²SCAN+U single point with electric field gradients on a coarser k-mesh as a check (64 atoms, 96 k-points, spin-polarised): 2.4 min on 16 vCPUs (Intel Xeon).", "Together these used 3.0 vCPU-hours."]}}